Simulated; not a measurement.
{"formula": "Li2CuNiF6", "space_group": "P2_1/c", "property": "effective masses", "method": {"name": "r²SCAN+U without spin–orbit coupling or phonons, as the bare bands' conductivity masses, averaged over each edge's carriers at 300 K", "program": "The DFT code and BoltzTraP2 26.3.1"}, "notes": ["A carrier's mass is the harmonic mean over directions.", "The distance to the next band is the least at one k-point, among the states within 0.1 eV of the edge.", "The moments are held in their order, which a real crystal may have lost at 300 K. Another order, even of nearly the same energy, can halve or double a heavy mass.", "Values are capped at 50 mₑ. A heavier mass is only rough, and the interpolation's noise can make it far too light.", "These masses can depend strongly on the U, and with the same U two codes differed by a quarter in one of our tests. Real carriers in such a crystal may hop as small polarons, which are left out.", "Coordinates of k are in the reciprocal axes of the conventional cell.", "The remaining notes are on the crystal's structure and ground state.", "r²SCAN+U can choose the wrong magnetic order, or give one to a crystal that really has none."], "caution": "Some of these results are doubtful; see the notes after them.", "structure": {"cell": {"a": 4.978, "b": 5.119, "c": 9.222, "beta": 121.16}, "sites": [["Li", "4e", 0.2475, 0.034, 0.739], ["Cu", "2a", 0, 0, 0], ["Ni", "2d", 0.5, 0, 0.5], ["F", "4e", 0.0958, 0.1799, 0.4364], ["F", "4e", 0.234, 0.6728, 0.4112], ["F", "4e", 0.4141, 0.109, 0.2723]], "relaxed_in": "r²SCAN+U (U = 2.4 eV on Ni)", "starting_structure": "a calculated one from the Alexandria database"}, "values": {"electron_mass_mₑ": 13, "electron_masses_by_direction_mₑ": {"along b": 4.7, "along a": "over 50", "normal to the ab plane": "over 50"}, "electron_density_of_states_mass_mₑ": 15, "effective_density_of_conduction_states_at_300_K_per_cm3": 1.5e+21, "conduction_bottom_at": "zone-boundary point k = (0, 0.5, 0)", "distance_to_the_next_conduction_band_of_its_spin_eV": 2.59, "hole_mass_mₑ": "over 50", "hole_masses_by_direction_mₑ": {"at 10° from the normal to the ab plane": 49, "along b": "over 50", "at 10° from a": "over 50"}, "hole_density_of_states_mass_mₑ": 26, "effective_density_of_valence_states_at_300_K_per_cm3": 3.4e+21, "valence_top_at": "zone-boundary point k = (0.5, 0.5, −0.5)", "distance_to_the_next_valence_band_of_its_spin_eV": 0.52}, "ground_state": {"method": "r²SCAN+U", "program": "dft", "energy_above_hull_meV_per_atom": 26, "magnetic_order": "antiferromagnetic", "kind_of_order_is_decided_in_this_method": false}, "notes_on_the_results": {"notes": ["Electrons, whose edge lies at the zone-boundary point k = (0, 0.5, 0): 4.74 mₑ along b, 50 along a and 15000 normal to the ab plane, with a harmonic mean of 13.0. Their density-of-states mass, with all bands and valleys, is 15.3 mₑ. At the edge's own wavevector, the next band of its spin lies 2.68 eV higher. Among the states within 0.1 eV of the edge, that vertical distance falls to about 2.59 eV.", "Holes, whose edge lies at the zone-boundary point k = (0.5, 0.5, −0.5): 49.1 mₑ at 10° from the normal to the ab plane, 58 along b and 76 at 10° from a, with a harmonic mean of 59. Their density-of-states mass, with all bands and valleys, is 26.2 mₑ. At the edge's own wavevector, the next band of its spin lies 0.55 eV lower. Among the states within 0.1 eV of the edge, that vertical distance falls to about 0.52 eV.", "HSE06 puts the valence top at Γ, so the holes' masses may differ from these.", "The gap of these bands, 1.64 eV, is well under HSE06's, 4.54, but HSE06 can overstate the gaps of such compounds, so either may be the nearer.", "The remaining notes are on the crystal's structure and ground state.", "The magnetic order is undecided, since the lowest states are too close to rank with confidence.", "The gap depends on the order: in r²SCAN+U and on the same k-points, another state, with a net moment of 1.0 μB per formula unit, has a gap that is 0.12 eV narrower.", "The crystal has moments on Cu, which has no U, and in our tests on such compounds the gap in r²SCAN+U was typically a third of HSE06's."], "on_the_method": {"known_error": "We have no test on magnets or on bands as narrow as its electrons' and holes', whose masses depend strongly on the functional and the U, and whose real carriers often hop as small polarons."}}, "run_times": {"this_property": ["r²SCAN+U single point with band energies, 4 runs (20 atoms, 192 k-points, spin-polarised): from 77 s (bands at 304 k-points) to 2.0 min (bands at 320 k-points) on 16 vCPUs (Intel Xeon), summing to 6.8 min.", "BoltzTraP2, band interpolation and Boltzmann transport (20 atoms, 4 bands, 405 irreducible k-points): 3 s on 4 vCPUs (Intel Xeon).", "Together these used 1.8 vCPU-hours."]}}